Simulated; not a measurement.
{"material": "ZrO2 with Y on 6.25% of the cation sites, Ti on 3.12% of the cation sites and compensating vacancies on 1.56% of the O sites, stress-free", "wanted": "its permittivity, stiffness and piezoelectric constants", "series": ["Fluorite oxides with 2 Y on cation sites, 1 Ti on cation sites and 1 anion vacancy, in a cell of 32 formula units, stress-free: the host changes", "ZrO2 with 2 X on cation sites, 1 Ti on cation sites and 1 anion vacancy, in a cell of 32 formula units, stress-free: the element X changes", "ZrO2 with 2 Y on cation sites, 1 X on cation sites and 1 anion vacancy, in a cell of 32 formula units, stress-free: the element X changes", "ZrO2 with 2n Y on cation sites, n Ti on cation sites and n anion vacancies, in a cell of 32 formula units, stress-free: the number n changes"], "method": "Plane-wave PAW DFT in our DFT code, at 0 K, in a neutral periodic cell of 32 formula units, Zr29Y2TiO63, with a smooth cutoff centred at 570 eV (510 in HSE06). Structures were searched with the learned potential PET-MAD, and relaxed on the forces of r²SCAN+rVV10. The cations are in one fixed quasi-random arrangement. Vacancies and guest anions are on the lowest sites that a search of each stress-free phase found. The search for the tetragonal phase leans against forms in which Hf and Zr lose their eighth bond, so such a form can lie lower. The cell's edges are relaxed and its angles held, but for the monoclinic one. Values in r²SCAN, PBEsol, LDA and HSE06 are each relaxed again in that functional, on its own lattice. Gaps are between the last filled and the first empty level on four k-points that include Γ, after a search for lower electronic states. Optical permittivities and Born charges are by perturbation theory, on k-points that our DFT code refines. The ions' harmonic response, the stiffness and the Berry phases are by finite differences on the k-point (¼, ¼, ¼), and in HSE06 on those four points.", "definitions": "Permittivities are relative and at fixed strain, stiffnesses are at fixed field, and piezoelectric constants are the proper ones. All are those of one domain, with no part from moving walls, hopping defects or a change of phase. Axes 1, 2 and 3 are x, y and z, which lie along or near each cell's a, b and c. In the polar phase a is the long axis, and c points along the polarisation as counted from the fluorite structure. The tetragonal phase has a cell like the fluorite's, and its fourfold axis is that of its largest shift, which is usually a. d33f is along c, with the plane across it clamped. A mean is a third of the trace. The effective polar frequency is that at which one vibration with all the Born charges' strength would give the ions' part of the permittivity. The shifts are means along axis 3, for a field or a strain along it, and linearity is tested only there. Coordinations are Hoppe's effective ones.", "known_errors": ["Mean errors of r²SCAN+rVV10 against measurements at room temperature, with marks that were set beforehand: monoclinic and polar fluorites' static permittivity, 17% on 4 values (mark 25%); bulk yttria-stabilised zirconia's static permittivity, 21% on 4 values (mark 20%) and 44% on 1 change with doping, which misses; doped tetragonal and cubic films' static permittivity, 41% on 6 values (mark 25%), which misses; yttria-stabilised zirconia's optical permittivity, 9% on 1 value (mark 10%).", "For HfO2 and its alloys alone, the sizes were off by these amounts: static permittivity −31 to +145% (8 values).", "For ZrO2 and its alloys alone, the sizes were off by these amounts: static permittivity −11 to +27% (6 values); optical permittivity +9% (1 value).", "Laboratories differ by up to about half on these permittivities. Stiffnesses, piezoelectric constants, strained films and uncompensated vacancies weren't checked against measurements.", "Against denser k-meshes, in one or two doped cells, the semilocal permittivities, stiffnesses and e33 moved by 0.2% at most, and the shears' e by under 2%, but the one k-point splits tetragonal HfO2's two equal principal values by up to 6%.", "In 16 polar cells VASP, along our DFT code's patterns of shifts, differed on average by 2.9% in the ions' part of ε33, 3.7% in e33 and 0.6% in C33.", "In 3 doped hafnias, the standard deviation between two or three quasi-random arrangements was 0 to 2% in the monoclinic phase's mean static permittivity, 1 to 5% in the polar one's, 18 to 39% in the tetragonal one's and 7 to 43% in e33.", "In 5 doped zirconias, the standard deviation between two or three quasi-random arrangements was 0 to 1% in the monoclinic phase's mean static permittivity, 1 to 10% in the polar one's, 2 to 7% in the tetragonal one's and 3 to 32% in e33."], "doubts": ["Some of these results are doubtful; see the notes after them."], "phases": {"polar orthorhombic (Pca2₁)": {"mean_static_permittivity": {"r²SCAN+rVV10": 26.7, "r²SCAN": 28.2, "PBEsol": 28.0, "LDA": 26.1, "HSE06": 28.1}, "static_permittivity_11_22_33": {"r²SCAN+rVV10": [21.8, 27.0, 31.3], "r²SCAN": [22.3, 28.3, 33.9], "PBEsol": [23.0, 28.9, 32.2], "LDA": [21.6, 26.8, 29.9], "HSE06": [21.2, 27.8, 35.3]}, "mean_optical_permittivity": {"r²SCAN+rVV10": 5.01, "r²SCAN": 4.99, "PBEsol": 5.46, "LDA": 5.45, "HSE06": 4.62}, "e33_C_per_m2": {"r²SCAN+rVV10": -1.46, "r²SCAN": -1.6, "PBEsol": -1.38, "LDA": -1.52, "HSE06": -2.66}, "e31_C_per_m2": {"r²SCAN+rVV10": -1.54, "r²SCAN": -2.41, "PBEsol": -1.46, "LDA": -0.78, "HSE06": -4.08}, "e32_C_per_m2": {"r²SCAN+rVV10": -1.78, "r²SCAN": -2.09, "PBEsol": -1.67, "LDA": -1.5, "HSE06": -3.13}, "e15_C_per_m2": {"r²SCAN+rVV10": -0.18, "r²SCAN": -0.28, "PBEsol": -0.17, "LDA": -0.06, "HSE06": -0.44}, "e24_C_per_m2": {"r²SCAN+rVV10": 0.76, "r²SCAN": 0.73, "PBEsol": 0.8, "LDA": 0.83, "HSE06": 0.48}, "d33_pm_per_V": {"r²SCAN+rVV10": -2.1, "r²SCAN": -1.8, "PBEsol": -2.1, "LDA": -3.1, "HSE06": -40.5}, "d31_pm_per_V": {"r²SCAN+rVV10": -2.4, "r²SCAN": -6.4, "PBEsol": -2.4, "LDA": 0.3, "HSE06": -166.3}, "d32_pm_per_V": {"r²SCAN+rVV10": -3.1, "r²SCAN": -3.2, "PBEsol": -3.0, "LDA": -3.0, "HSE06": -30.1}, "d15_pm_per_V": {"r²SCAN+rVV10": -2.4, "r²SCAN": -4.6, "PBEsol": -2.4, "LDA": -0.8, "HSE06": -94.4}, "d24_pm_per_V": {"r²SCAN+rVV10": 9.8, "r²SCAN": 9.5, "PBEsol": 11.0, "LDA": 10.9, "HSE06": -25.1}, "d33f_pm_per_V": {"r²SCAN+rVV10": -3.9, "r²SCAN": -4.39, "PBEsol": -3.81, "LDA": -4.02, "HSE06": -13.49}, "C11_C22_C33_GPa": {"r²SCAN+rVV10": [353, 375, 375], "r²SCAN": [312, 367, 372], "PBEsol": [342, 362, 363], "LDA": [379, 383, 378], "HSE06": [212, 340, 348]}, "C23_C13_C12_GPa": {"r²SCAN+rVV10": [127, 111, 141], "r²SCAN": [120, 93, 119], "PBEsol": [126, 112, 139], "LDA": [136, 131, 161], "HSE06": [85, 29, 55]}, "C44_C55_C66_GPa": {"r²SCAN+rVV10": [78, 75, 111], "r²SCAN": [76, 66, 106], "PBEsol": [73, 71, 106], "LDA": [77, 80, 114], "HSE06": [75, 39, 104]}, "Hill_bulk_and_shear_moduli_GPa": {"r²SCAN+rVV10": [206, 99], "r²SCAN": [188, 94], "PBEsol": [202, 94], "LDA": [222, 99], "HSE06": [81, 57]}, "gap_eV": {"r²SCAN+rVV10": 3.12, "r²SCAN": 3.11, "PBEsol": 2.75, "LDA": 2.77, "HSE06": 4.52}, "lattice_constants_A": {"r²SCAN+rVV10": [5.265, 5.081, 5.106], "r²SCAN": [5.281, 5.092, 5.12], "PBEsol": [5.251, 5.07, 5.094], "LDA": [5.206, 5.035, 5.055], "HSE06": [5.271, 5.079, 5.106]}, "what_explains_them_in_r²SCAN+rVV10": {"volume_per_cation_site_A3": 34.15, "density_g_per_cm3": 5.895, "by_element": {"Y": {"coordination": 6.8, "bond_A": 2.272, "bader_charge_e": 2.25, "mean_born_charge_e": 4.04, "shift_against_O_pm_per_MV_per_cm": 1.18, "shift_against_O_pm_per_percent_of_strain": -1.48}, "Zr": {"coordination": 6.7, "bond_A": 2.144, "bader_charge_e": 2.69, "mean_born_charge_e": 5.35, "shift_against_O_pm_per_MV_per_cm": 1.05, "shift_against_O_pm_per_percent_of_strain": -1.02}, "Ti": {"coordination": 5.6, "bond_A": 1.987, "bader_charge_e": 2.32, "mean_born_charge_e": 4.91, "shift_against_O_pm_per_MV_per_cm": 2.45, "shift_against_O_pm_per_percent_of_strain": -2.08}, "O": {"coordination": 3.4, "bond_A": 2.142, "bader_charge_e": -1.35, "mean_born_charge_e": -2.67}}, "largest_shear_stress_that_the_held_shape_leaves_GPa": 1.3, "anions'_mean_polar_shift_A": 0.264, "vacancies'_and_guest_anions'_sites": [{"what": "anion vacancy", "bonded_sites": ["Ti", "Zr", "Zr"], "nearest_dopant_A": 2.0}], "effective_polar_frequency_per_cm": 290, "ions'_part_of_the_permittivity_33": {"linear": 26.4, "between fields of ±1 MV/cm": 26.4}, "with_the_ions_clamped": {"e33_C_per_m2": 0.6, "C33_GPa": 420}, "ions'_part_of_e33_C_per_m2": {"linear": -2.06, "between strains of ±0.5%": -2.07}}, "second_code": {"method": "VASP 6.6.1, in r²SCAN+rVV10 at 600 eV on a shifted 2×2×2 k-mesh, from its own forces, stresses and Berry phases at our DFT code's structure, with the ions free only along our DFT code's patterns of shifts", "ions'_part_of_the_permittivity_33": {"our DFT code": 26.37, "VASP": 26.26}, "e33_C_per_m2": {"our DFT code": -1.46, "VASP": -1.49}, "C33_GPa": {"our DFT code": 375, "VASP": 374}}}, "tetragonal (P4₂/nmc)": {"mean_static_permittivity": {"r²SCAN+rVV10": 37.6, "r²SCAN": 41.0, "PBEsol": 40.3, "LDA": 35.1, "HSE06": 39.1}, "static_permittivity's_principal_values": {"r²SCAN+rVV10": [21.5, 41.9, 49.3], "r²SCAN": [21.2, 46.9, 54.7], "PBEsol": [23.3, 44.7, 53.0], "LDA": [24.0, 37.7, 43.5], "HSE06": [21.4, 44.8, 51.1]}, "mean_optical_permittivity": {"r²SCAN+rVV10": 5.06, "r²SCAN": 5.03, "PBEsol": 5.53, "LDA": 5.53, "HSE06": 4.69}, "Hill_bulk_and_shear_moduli_GPa": {"r²SCAN+rVV10": [197, 68]}, "gap_eV": {"r²SCAN+rVV10": 4.04, "r²SCAN": 4.05, "PBEsol": 3.59, "LDA": 3.55, "HSE06": 5.39}, "lattice_constants_A": {"r²SCAN+rVV10": [5.099, 5.171, 5.099], "r²SCAN": [5.109, 5.196, 5.109], "PBEsol": [5.086, 5.15, 5.086], "LDA": [5.048, 5.09, 5.048], "HSE06": [5.092, 5.172, 5.092]}, "share_of_Hf_and_Zr_with_eight_bonds_of_those_that_vacancies_allow": {"r²SCAN+rVV10": 0.99, "r²SCAN": 0.99, "PBEsol": 0.99, "LDA": 0.99, "HSE06": 0.99}, "what_explains_them_in_r²SCAN+rVV10": {"volume_per_cation_site_A3": 33.61, "density_g_per_cm3": 5.989, "by_element": {"Y": {"coordination": 7.8, "bond_A": 2.318, "bader_charge_e": 2.27, "mean_born_charge_e": 4.02, "shift_against_O_pm_per_MV_per_cm": 1.2}, "Zr": {"coordination": 6.7, "bond_A": 2.156, "bader_charge_e": 2.69, "mean_born_charge_e": 5.42, "shift_against_O_pm_per_MV_per_cm": 1.65}, "Ti": {"coordination": 4.2, "bond_A": 1.883, "bader_charge_e": 2.32, "mean_born_charge_e": 4.93, "shift_against_O_pm_per_MV_per_cm": 1.09}, "O": {"coordination": 3.4, "bond_A": 2.153, "bader_charge_e": -1.35, "mean_born_charge_e": -2.7}}, "largest_shear_stress_that_the_held_shape_leaves_GPa": 0.2, "anions'_mean_tetragonal_shift_along_a_b_c_A": [0.07, 0.22, 0.07], "vacancies'_and_guest_anions'_sites": [{"what": "anion vacancy", "bonded_sites": ["Zr", "Zr", "Zr", "Zr"], "nearest_dopant_A": 4.0}], "effective_polar_frequency_per_cm": 239, "ions'_part_of_the_permittivity_33": {"linear": 40.5, "between fields of ±1 MV/cm": 40.6}}}, "monoclinic (P2₁/c)": {"mean_static_permittivity": {"r²SCAN+rVV10": 19.7, "r²SCAN": 20.1, "PBEsol": 20.6, "LDA": 19.4, "HSE06": 19.3}, "static_permittivity's_principal_values": {"r²SCAN+rVV10": [16.8, 20.3, 22.0], "r²SCAN": [17.3, 20.7, 22.3], "PBEsol": [17.6, 21.1, 23.0], "LDA": [16.5, 19.9, 21.7], "HSE06": [17.0, 19.8, 21.2]}, "mean_optical_permittivity": {"r²SCAN+rVV10": 4.83, "r²SCAN": 4.79, "PBEsol": 5.24, "LDA": 5.24, "HSE06": 4.46}, "Hill_bulk_and_shear_moduli_GPa": {"r²SCAN+rVV10": [173, 88]}, "gap_eV": {"r²SCAN+rVV10": 3.15, "r²SCAN": 3.13, "PBEsol": 2.76, "LDA": 2.77, "HSE06": 4.46}, "lattice_constants_A": {"r²SCAN+rVV10": [5.304, 5.158, 5.227], "r²SCAN": [5.335, 5.179, 5.226], "PBEsol": [5.301, 5.153, 5.211], "LDA": [5.247, 5.111, 5.179], "HSE06": [5.326, 5.173, 5.202]}, "what_explains_them_in_r²SCAN+rVV10": {"angles_deg": [90.0, 90.0, 99.2], "volume_per_cation_site_A3": 35.29, "density_g_per_cm3": 5.705, "by_element": {"Y": {"coordination": 6.7, "bond_A": 2.261, "bader_charge_e": 2.24, "mean_born_charge_e": 3.99, "shift_against_O_pm_per_MV_per_cm": 0.5}, "Zr": {"coordination": 6.6, "bond_A": 2.14, "bader_charge_e": 2.68, "mean_born_charge_e": 5.28, "shift_against_O_pm_per_MV_per_cm": 0.58}, "Ti": {"coordination": 5.3, "bond_A": 1.967, "bader_charge_e": 2.31, "mean_born_charge_e": 4.68, "shift_against_O_pm_per_MV_per_cm": 0.52}, "O": {"coordination": 3.4, "bond_A": 2.139, "bader_charge_e": -1.34, "mean_born_charge_e": -2.63}}, "largest_shear_stress_that_the_held_shape_leaves_GPa": 1.3, "vacancies'_and_guest_anions'_sites": [{"what": "anion vacancy", "bonded_sites": ["Ti", "Zr", "Zr"], "nearest_dopant_A": 2.1}], "effective_polar_frequency_per_cm": 344, "ions'_part_of_the_permittivity_33": {"linear": 15.5, "between fields of ±1 MV/cm": 15.5}}}}, "changes": {"from": "ZrO2, stress-free", "the polar phase's mean static permittivity": {"r²SCAN+rVV10": 1.7, "r²SCAN": 2.4, "PBEsol": 1.6, "LDA": 1.6, "HSE06": 3.3, "methods_agree_on_the_sign": "yes"}, "the polar phase's e33, in C/m²": {"r²SCAN+rVV10": 0.2, "r²SCAN": -0.12, "PBEsol": 0.18, "LDA": 0.26, "HSE06": -1.25, "methods_agree_on_the_sign": "no"}, "the polar phase's d33 with its plane clamped, in pm/V": {"r²SCAN+rVV10": 0.53, "r²SCAN": -0.49, "PBEsol": 0.48, "LDA": 0.74, "HSE06": -9.93, "methods_agree_on_the_sign": "no"}, "the tetragonal phase's mean static permittivity": {"r²SCAN+rVV10": -11.1, "r²SCAN": -15.8, "PBEsol": -11.2, "LDA": -5.1, "HSE06": -13.2, "methods_agree_on_the_sign": "yes"}, "the monoclinic phase's mean static permittivity": {"r²SCAN+rVV10": -0.1, "r²SCAN": 0.0, "PBEsol": 0.0, "LDA": -0.1, "HSE06": 0.1, "methods_agree_on_the_sign": "too close to tell"}}, "r²SCAN+rVV10_structure_of_the_polar_phase": {"cell_A": [[10.53, 0.0, 0.0], [0.0, 10.162, 0.0], [0.0, 0.0, 10.213]], "fractional_positions": {"Y": "0.9876 0.9949 0.9988; 0.4926 0.4966 0.4997", "Zr": "0.9831 0.9910 0.5026; 0.0106 0.7540 0.7516; 0.0145 0.7586 0.2527; 0.9806 0.4928 0.9986; 0.9862 0.4927 0.4986; 0.0209 0.2536 0.7510; 0.0171 0.2592 0.2502; 0.7633 0.9891 0.7496; 0.7665 0.9920 0.2553; 0.7407 0.7664 0.0162; 0.7338 0.7558 0.5060; 0.7638 0.4903 0.2525; 0.7337 0.2583 0.0011; 0.7351 0.2530 0.4944; 0.4828 0.9939 0.9963; 0.4841 0.9975 0.4968; 0.4974 0.7665 0.7424; 0.5125 0.7611 0.2487; 0.4870 0.4934 0.0014; 0.5176 0.2613 0.7506; 0.5132 0.2591 0.2491; 0.2597 0.9934 0.7482; 0.2641 0.9923 0.2484; 0.2317 0.7563 0.9986; 0.2311 0.7592 0.4991; 0.2685 0.4897 0.7513; 0.2659 0.4926 0.2507; 0.2341 0.2636 0.0052; 0.2370 0.2610 0.4996", "Ti": "0.7833 0.4606 0.7351", "O": "0.8582 0.8491 0.8737; 0.8797 0.8520 0.6263; 0.8660 0.8557 0.3790; 0.8780 0.8532 0.1329; 0.8997 0.5895 0.8204; 0.8175 0.5807 0.5791; 0.9290 0.5923 0.3250; 0.8152 0.5927 0.0754; 0.8684 0.3489 0.8676; 0.8874 0.3522 0.6254; 0.8670 0.3561 0.3747; 0.8838 0.3602 0.1226; 0.9297 0.0882 0.8048; 0.8126 0.0855 0.5672; 0.9321 0.0927 0.3244; 0.8120 0.0977 0.0797; 0.6145 0.8650 0.8742; 0.6283 0.9008 0.6243; 0.6148 0.8884 0.3771; 0.6330 0.9003 0.1260; 0.5861 0.6590 0.6042; 0.6761 0.6522 0.3339; 0.5733 0.6599 0.0706; 0.6277 0.4080 0.8681; 0.6492 0.3842 0.6292; 0.6214 0.3861 0.3691; 0.6330 0.3933 0.1228; 0.6785 0.1527 0.8269; 0.5632 0.1640 0.5691; 0.6771 0.1534 0.3228; 0.5621 0.1631 0.0661; 0.3574 0.8603 0.8721; 0.3793 0.8630 0.6198; 0.3630 0.8570 0.3723; 0.3864 0.8571 0.1202; 0.4369 0.5973 0.8282; 0.3189 0.6047 0.5857; 0.4274 0.5973 0.3130; 0.3173 0.5913 0.0689; 0.3720 0.3575 0.8767; 0.3823 0.3538 0.6292; 0.3648 0.3551 0.3717; 0.3827 0.3582 0.1248; 0.4346 0.0878 0.8151; 0.3138 0.0911 0.5679; 0.4330 0.0898 0.3178; 0.3175 0.0906 0.0683; 0.1160 0.8847 0.8676; 0.1293 0.8919 0.6236; 0.1132 0.8954 0.3744; 0.1389 0.8859 0.1279; 0.1700 0.6477 0.8250; 0.0635 0.6590 0.5725; 0.1778 0.6567 0.3257; 0.0611 0.6600 0.0695; 0.1162 0.3926 0.8760; 0.1355 0.3956 0.6254; 0.1164 0.3936 0.3752; 0.1327 0.4026 0.1255; 0.1823 0.1570 0.8273; 0.0677 0.1598 0.5708; 0.1835 0.1595 0.3205; 0.0725 0.1710 0.0770"}}, "notes_on_the_results": {"doubts": ["The polar phase's softest strain has a modulus of 74 GPa in r²SCAN+rVV10, 63 GPa in r²SCAN, 70 GPa in PBEsol, 76 GPa in LDA and 5 GPa in HSE06, so the constants d that involve it are uncertain.", "The methods disagree widely on the polar phase's e33, in C/m²: from -2.66 to -1.38."]}, "run_times": ["one phase's search with PET-MAD, and its r²SCAN+rVV10 relaxations in our DFT code, 6 runs (95 atoms): 402 to 1,670 s each on 8 vCPUs (AMD EPYC).", "r²SCAN+rVV10 relaxations and responses to fields and strains, for 3 phases, in our DFT code (95 atoms): 1,692 s on 16 vCPUs (AMD EPYC).", "the phases relaxed again in r²SCAN, in our DFT code, with steps from PET-MAD (95 atoms): 163 s on 8 vCPUs (AMD EPYC).", "r²SCAN relaxations and responses to fields and strains, for 3 phases, in our DFT code (95 atoms): 1,238 s on 16 vCPUs (AMD EPYC).", "the phases relaxed again in PBEsol, in our DFT code, with steps from PET-MAD (95 atoms): 93 s on 8 vCPUs (AMD EPYC).", "PBEsol relaxations and responses to fields and strains, for 3 phases, in our DFT code (95 atoms): 766 s on 16 vCPUs (AMD EPYC).", "the phases relaxed again in LDA, in our DFT code, with steps from PET-MAD (95 atoms): 97 s on 8 vCPUs (AMD EPYC).", "LDA relaxations and responses to fields and strains, for 3 phases, in our DFT code (95 atoms): 726 s on 16 vCPUs (AMD EPYC).", "HSE06 relaxations and responses to fields and strains, for 3 phases, in our DFT code (95 atoms): 336 s on one H200."]}